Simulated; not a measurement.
{"formula": "Sr2PbMnCl8", "space_group": "P2/m", "property": "altermagnetism and spin splitting", "method": {"name": "r²SCAN+U+rVV10 (U = 1.7 eV on Mn)", "program": "dft", "known_error": "Its classing of a given order agreed with a second analysis for all 137 antiferromagnets in our tests, so it is as sure as the calculated order and structure."}, "notes": ["These values belong to the calculated collinear order, which may well not be the real one, and another order would have others.", "In the calculated order, spins are opposed in all of the Mn–Mn pairs at 6.31 Å and in none at 6.48 Å. The real crystal's pattern can be another.", "The values leave out spin–orbit coupling.", "The remaining notes are on the crystal's structure and ground state.", "In our tests on five chlorides and bromides, the gap in r²SCAN with a U was up to 1.5 eV too narrow.", "With spin–orbit coupling a gap in r²SCAN+U+rVV10 is usually too narrow, so it needn't be nearer the real one than the gap without.", "r²SCAN+U+rVV10 can choose the wrong magnetic order, or give one to a crystal that really has none."], "caution": "The crystal's structure or ground state is in some doubt; see the notes after the results.", "values": {"is_altermagnet": false, "largest_spin_moment_within_a_sphere_μB": 4.53}, "structure": {"cell": {"a": 6.313, "b": 8.53, "c": 6.483, "beta": 89.64}, "sites": [["Sr", "2i", 0, 0.2607, 0], ["Pb", "1g", 0.5, 0, 0.5], ["Mn", "1h", 0.5, 0.5, 0.5], ["Cl", "2m", 0.2479, 0, 0.8639], ["Cl", "2n", 0.266, 0.5, 0.8247], ["Cl", "4o", 0.2704, 0.2766, 0.3579]], "relaxed_in": "r²SCAN+U+rVV10 (U = 1.7 eV on Mn)", "starting_structure": "a calculated one from the Alexandria database"}, "ground_state": {"method": "r²SCAN+U+rVV10", "program": "dft", "energy_above_hull_meV_per_atom": 75, "magnetic_order": "antiferromagnetic", "kind_of_order_is_decided_in_this_method": false}, "notes_on_the_results": {"notes": ["It isn't an altermagnet, since a translation takes one spin's atoms to the other's, which makes the two spins' bands the same at every k-point. None of the orders that were searched is one.", "The remaining notes are on the crystal's structure and ground state.", "The magnetic order is undecided, since the lowest states are too close to rank with confidence.", "The gap depends on the order: in r²SCAN+U+rVV10 and on the same k-points, another state, with a net moment of 5.0 μB per formula unit, has a gap that is 0.11 eV narrower."]}}